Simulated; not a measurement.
{"material": "amorphous Ge₃₂Ga₁₀Se₃₇.₇Te₂₀.₃", "family": "chalcogenide glasses", "design": {"Ge": 32, "As": 0, "Sb": 0, "Si": 0, "Ga": 10, "chalcogens": {"Se": 65, "Te": 35}}, "nominal_atomic_percent": {"Ge": 32, "Ga": 10, "Se": 37.7, "Te": 20.3}, "method": "A learned potential (a NEP fitted to r²SCAN-D3) cooled 16 melts of about 400 atoms from 1400 K at 0.5 K/ps in LAMMPS. The melts were cooled under 0.1 GPa, which was then released. The densities and neighbours are the potential's, at 300 K, over the 16 that stayed amorphous. The mean coordination counts an atom's neighbours, which lie within 1.18 times the sum of the covalent radii. The neighbours are counted in the same way. The rest are means over small cells, which the potential quenched faster. r²SCAN-D3 in the DFT code relaxed the atoms without spin, in a cell whose volume the potential had set, and HSE06 was run on the result. A gap lies between a cell's highest filled and lowest empty levels at Γ. The gap without tail states leaves about four orbitals per hundred atoms out of each band. The formation energy is from the elements' crystals, with no correction. The quench is many orders of magnitude faster than any real melt's, and the glass has no hydrogen or pores, so a deposited film may be denser or lighter. This composition may crystallise or unmix when it is really melted. In tests r²SCAN-D3 lowered the potential's resting cells by 20 to 75 meV/atom, so the potential's structures are approximate.", "check_against_measurements": {"summary": "This method's density was compared with 44 bulk chalcogenide glasses. It was 5% low on average and 12% low at worst, and a change between any two was off by 4.4% (root mean square). Between like glasses of one series it did no better than keeping the volume of an atom constant. The error follows the composition, for a reason that is unchecked. Ge–As–Se glasses with at most 25% Ge and at least 60% Se were 6 to 10% too light and GeS₂ 12%, while selenides with 33 to 40% Ge were within 2%, glasses with Ga within about 3%, and tellurides 0 to 5% too light. The number density is the same quantity over the known mean mass, so it has the same errors. No deposited film was compared, and nor was any gap, formation energy or coordination number.", "properties": {"density": {"bar": "met", "least_change_taken_as_resolved": "13%"}, "number density": {"bar": "met", "least_change_taken_as_resolved": "13%"}}}, "density_g_per_cm3": {"mean": 4.845, "standard_error": 0.008}, "atoms_per_nm3": {"mean": 33.974, "standard_error": 0.059}, "mean_coordination": {"mean": 2.962, "standard_error": 0.006}, "formation_energy_ev_per_atom": {"mean": -0.184, "standard_error": 0.002}, "r2scan_gap_ev": {"mean": 0.602, "standard_error": 0.076}, "r2scan_gap_without_tail_states_ev": {"mean": 1.244, "standard_error": 0.045}, "hse06_gap_ev": {"mean": 0.934, "standard_error": 0.11}, "hse06_gap_without_tail_states_ev": {"mean": 1.645, "standard_error": 0.049}, "each_glass_density_g_per_cm3": [4.842, 4.864, 4.81, 4.9, 4.808, 4.839, 4.791, 4.9, 4.872, 4.826, 4.814, 4.815, 4.847, 4.867, 4.865, 4.865], "neighbours": {"Ga": {"Ga": {"number": 0.003, "distance_angstrom": 2.695}, "Ge": {"number": 0.041, "distance_angstrom": 2.501}, "Se": {"number": 3.078, "distance_angstrom": 2.442}, "Te": {"number": 0.881, "distance_angstrom": 2.638}}, "Ge": {"Ga": {"number": 0.013, "distance_angstrom": 2.501}, "Ge": {"number": 0.471, "distance_angstrom": 2.553}, "Se": {"number": 1.859, "distance_angstrom": 2.481}, "Te": {"number": 1.254, "distance_angstrom": 2.723}}, "Se": {"Ga": {"number": 0.816, "distance_angstrom": 2.442}, "Ge": {"number": 1.578, "distance_angstrom": 2.481}, "Te": {"number": 0.005, "distance_angstrom": 2.675}}, "Te": {"Ga": {"number": 0.434, "distance_angstrom": 2.638}, "Ge": {"number": 1.978, "distance_angstrom": 2.723}, "Se": {"number": 0.008, "distance_angstrom": 2.675}, "Te": {"number": 0.072, "distance_angstrom": 2.832}}}, "small_cells": {"asked": 6, "relaxed": 6, "with_hse06": 6, "whose_relaxation_ended_early": 0, "with_crystalline_order": 0}, "run_times": ["a learned potential's quench at 0.5 K/ps in LAMMPS, 4 melts to a run, 4 runs (399 to 400 atoms): 7,864 to 8,768 s each on 4 vCPUs (AMD EPYC).", "a learned potential's quench of 6 small cells in LAMMPS (79 atoms): 246 s on 4 vCPUs (AMD EPYC).", "r²SCAN-D3 relaxation, 6 runs (79 to 82 atoms): 120 to 366 s each on 16 vCPUs (AMD EPYC, Intel Xeon).", "r²SCAN-D3 single point, 6 runs (79 to 82 atoms): 9 to 21 s each on 16 vCPUs (AMD EPYC, Intel Xeon).", "HSE06 single point, 6 runs (79 to 82 atoms): 29 to 47 s each on 16 vCPUs (AMD EPYC, Intel Xeon)."]}